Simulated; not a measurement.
{"formula": "La4Cu6MnS10", "space_group": "P-1", "property": "a calculation that gave no result", "of": "the band gap in LAK, TASK, mTASK or HLE17, semilocal stand-ins for a hybrid", "method": {"name": "a meta-GGA made for gaps, starting from the crystal as relaxed in r²SCAN", "program": "VASP 6.6.1", "settings": {"functional": "TASK"}, "in_general": "Each meta-GGA is self-consistent on the ground state's structure and magnetic order, without spin–orbit coupling. Against measured gaps, our mean signed errors for s–p semiconductors and for insulators over 4.5 eV were: TASK +0.1 and −0.5 eV, mTASK +0.4 and +0.5, LAK −0.2 and −2.4, HLE17 −0.3 and −1.7, and r²SCAN −0.6 and −2.5. All were low for oxides with empty d shells, and TASK averaged −0.7 in oxides and fluorides. VASP gives the levels, and our own scripts find the band edges. Any check in GPAW calls Libxc through a wrapper of our own for LAK and HLE17, and makes some of its PAW files afresh."}, "notes": ["Its times may leave out other runs that it had begun."], "structure": {"cell": {"a": 6.604, "b": 7.301, "c": 8.822, "alpha": 83.56, "beta": 74.3, "gamma": 89.86}, "sites": [["La", "2i", 0.2234, 0.426, 0.6722], ["La", "2i", 0.4421, 0.0899, 0.2523], ["Cu", "2i", 0.057, 0.8391, 0.5492], ["Cu", "2i", 0.1671, 0.4041, 0.0734], ["Cu", "2i", 0.2764, 0.7039, 0.1543], ["Mn", "1a", 0, 0, 0], ["S", "2i", 0.0293, 0.9142, 0.283], ["S", "2i", 0.1802, 0.4069, 0.3315], ["S", "2i", 0.1804, 0.6924, 0.9187], ["S", "2i", 0.372, 0.2056, 0.9258], ["S", "2i", 0.41, 0.7707, 0.4997]], "relaxed_in": "r²SCAN", "starting_structure": "a measured one from the Crystallography Open Database"}, "notes_on_the_results": {"notes": ["It was stopped before it finished."]}, "run_times": {"this_calculation": ["VASP, TASK ground state and band-edge search, including its r²SCAN start, unfinished (42 atoms, 18 k-points, spin-polarised): 20 h on 16 vCPUs (AMD EPYC)."]}}